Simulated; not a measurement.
{"formula": "Bi6MoO12", "space_group": "R-3", "property": "effective masses", "method": {"name": "r²SCAN without spin–orbit coupling or phonons, as the bare bands' conductivity masses, averaged over each edge's carriers at 300 K", "program": "The DFT code and BoltzTraP2 26.3.1", "known_error": "Without spin–orbit coupling, masses in compounds of Tl, Pb, Bi, Po or At can be far off, and in our tests on two lead chalcogenides were about four times the measured ones or more."}, "notes": ["A carrier's mass is the harmonic mean over directions.", "The distance to the next band is the least at one k-point, among the states within 0.1 eV of the edge.", "Spin–orbit coupling on its heavy atoms can change the masses markedly.", "Coordinates of k are in the reciprocal axes of the conventional cell.", "The remaining notes are on the crystal's structure and ground state.", "With spin–orbit coupling a gap in r²SCAN is usually too narrow, so it needn't be nearer the real one than the gap without."], "caution": "Some of these results are doubtful; see the notes after them.", "structure": {"cell": {"a": 10.407, "c": 9.354}, "sites": [["Bi", "18f", 0.0472, 0.2387, 0.6599], ["Mo", "3a", 0, 0, 0], ["O", "18f", 0.0412, 0.1694, 0.8837], ["O", "18f", 0.0397, 0.2001, 0.3861]], "relaxed_in": "r²SCAN", "starting_structure": "a calculated one from the Alexandria database"}, "values": {"electron_mass_mₑ": 1.3, "electron_masses_by_direction_mₑ": {"in the ab plane": 1.4, "along c": 1.1}, "electron_density_of_states_mass_mₑ": 2.5, "effective_density_of_conduction_states_at_300_K_per_cm3": 9.9e+19, "conduction_bottom_at": "zone-boundary point k = (0.5, 0, 0.5)", "distance_to_the_next_conduction_band_eV": 0.14, "hole_mass_mₑ": 1.2, "hole_masses_by_direction_mₑ": {"in the ab plane": 0.87, "along c": 3.4}, "hole_density_of_states_mass_mₑ": 2.3, "effective_density_of_valence_states_at_300_K_per_cm3": 8.8e+19, "valence_top_at": "zone-boundary point k = (0, 1, 0.5)", "distance_to_the_next_valence_band_eV": 0.0}, "ground_state": {"method": "r²SCAN", "program": "dft", "energy_above_hull_meV_per_atom": 31, "magnetic_order": "none"}, "notes_on_the_results": {"notes": ["Two bands meet at the valence top.", "With spin–orbit coupling the conduction bottom is at Γ, so the electrons' masses may differ from these.", "The remaining notes are on the crystal's structure and ground state.", "Without spin–orbit coupling, a wide gap in r²SCAN of an oxide of Bi is typically within about 10% of the measured edge of absorption."]}, "run_times": {"this_property": ["r²SCAN single point with band energies, 5 runs (19 atoms, 54 k-points): from 9 s (bands at 34 k-points) to 21 s (bands at 320 k-points) on 16 vCPUs (AMD EPYC), summing to 85 s.", "r²SCAN single point with band energies (19 atoms, 54 k-points, bands at 21 k-points): 10 s on 4 vCPUs (AMD EPYC).", "BoltzTraP2, band interpolation and Boltzmann transport (19 atoms, 5 bands, 530 irreducible k-points): 17 s on 4 vCPUs (AMD EPYC).", "Together these used 24 vCPU-minutes."]}}